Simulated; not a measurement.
{"formula": "Sr2BeHfS5", "space_group": "Cmc2_1", "property": "refractive index and optical absorption", "method": {"name": "r²SCAN by independent particles, moved to HSE06's gap, without excitons, local fields, phonons or spin–orbit coupling", "program": "dft", "known_error": "In our tests on 54 crystals with direct gaps over 1.2 eV, it missed the refractive index measured below the gap by 3% on average, while Abbe numbers were about a quarter too high, and absorption near the edge was often only half the measured."}, "notes": ["The onsets share the error of HSE06's gap. In our tests on 150 semiconductors to which it gave 1 to 4 eV, HSE06 missed the measured gap by 0.3 eV on average, and was up to about 1 eV too narrow in ionic ones.", "The remaining notes are on the crystal's structure and ground state.", "The gap in r²SCAN is typically 20 to 30% too narrow, by our tests."], "caution": "Some of these results are doubtful; see the notes after them.", "structure": {"cell": {"a": 3.817, "b": 16.973, "c": 12.264}, "sites": [["Sr", "4a", 0, 0.1124, 0], ["Sr", "4a", 0, 0.1207, 0.3564], ["Be", "4a", 0, 0.4372, 0.2579], ["Hf", "4a", 0, 0.1996, 0.6609], ["S", "4a", 0, 0.0499, 0.666], ["S", "4a", 0, 0.2961, 0.0211], ["S", "4a", 0, 0.3104, 0.3045], ["S", "4a", 0, 0.3458, 0.6758], ["S", "4a", 0, 0.4965, 0.4022]], "relaxed_in": "r²SCAN", "starting_structure": "a calculated one from the Alexandria database"}, "values": {"refractive_index_at_long_wavelengths": 2.37, "electronic_permittivity": 5.6, "refractive_index_at_589_nm": 2.52, "refractive_index_at_589_nm_by_polarisation": {"along a": 2.61, "along b": 2.53, "along c": 2.42}, "birefringence_at_long_wavelengths": 0.123, "birefringence_at_589_nm": 0.188, "abbe_number": null, "onset_of_direct_absorption_at_1_per_μm_eV": 2.69, "onset_above_band_gap_eV": 0.79, "onset_of_direct_absorption_at_10_per_μm_eV": 3.63, "direct_absorption_at_589_nm_per_μm": 0.12, "efficiency_of_an_ideal_solar_cell_0.5_μm_thick_by_direct_absorption_percent": 9.6}, "ground_state": {"method": "r²SCAN", "program": "dft", "energy_above_hull_meV_per_atom": 41, "magnetic_order": "none"}, "notes_on_the_results": {"notes": ["Every transition is moved up by 0.55 eV, which makes the least direct gap 2.03 eV, as in HSE06. The band gap in HSE06 is 1.91 eV, and without phonons nothing is absorbed between the two.", "The transition across r²SCAN's least direct gap, at Γ, is forbidden or nearly so: its Kane energy 2|p|²/m is under 0.01 eV. The first transition at that point whose mean Kane energy is 1 eV or more lies 1.41 eV higher.", "Direct absorption that is under 1 per μm, but can still matter in a thick piece, begins at the least direct gap of 2.03 eV.", "Some polarisation reaches 1 per μm at 2.37 eV, and at 3.37 eV all of them do, a spread of 1.01 eV. By axis, it is first reached at 2.37 eV along a, 3.37 eV along b and 2.65 eV along c. In between, the strongest absorption falls back to 0.75 per μm, at 2.56 eV.", "Up to 9 eV, the mean ε₂, smoothed by 0.1 eV, has peaks of 0.73 at 3.0 eV, 6.0 at 4.2 eV and 8.6 at 7.6 eV.", "Light of 589 nm lies above the direct gap, so the index there is the real part of a complex one, which we haven't tested and which can change fast with the wavelength. The mean index rises by 0.1259 from 656 to 486 nm, for an Abbe number of 12.1, which doesn't count, since the crystal absorbs at or near those wavelengths.", "Sunlight (AM1.5G) offers 16.8 mA/cm² above the band gap of 1.91 eV, of which a film 500 nm thick on a mirror, with no reflection at its front, absorbs 6.6 by direct transitions. With only the radiative loss of a perfect absorber with that gap, a film's efficiency would be 9.6%."]}, "run_times": {"this_property": ["HSE06 single point with band energies (18 atoms, 81 k-points, bands at 3 k-points): 69 s on 32 vCPUs (Intel Xeon).", "r²SCAN single point with independent-particle optics (18 atoms, 81 k-points, 183 bands, k·p interpolation between the k-points): 4.8 min on 4 vCPUs (Intel Xeon).", "r²SCAN single point with independent-particle optics (18 atoms, 81 k-points, 1 k-point for the optics, 56 empty bands): 92 s on 4 vCPUs (Intel Xeon).", "Together these used 62 vCPU-minutes."]}}